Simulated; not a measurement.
{"formula": "C2H4AgN5O5", "space_group": "Cc", "property": "orbital make-up of the electronic states", "method": {"name": "r²SCAN+rVV10, with Löwdin's projections of the states", "program": "our DFT code", "known_error": "In our tests on 61 crystals, our DFT code and VASP agreed within 0.05 eV on a centre and 1 point on a share nine times in ten, but another choice of orbitals often changes a share by 10 to 60% of itself, and typically moves a centre by 0.1 eV, or by 0.3 for an early metal's d and 0.7 for a metal's p."}, "notes": ["Our DFT code projects the states on free atoms' orbitals, made orthogonal by Löwdin's method, and our own script averages over energy, so counts and shares are approximate.", "A shell's centre is the mean energy of the middle 80% of its filled states, over all its element's atoms, and its marks are the means around their 10% and 90% points. Its count includes its share of the bonds, so a formally empty shell has one too.", "Energies are from the valence-band top, and states are counted down to −12 eV. A shell may have gaps between its marks, so its centre is a mean and needn't be a level. Weight in a distant band can pull a mark far out, and the centre too.", "The shares of the highest filled and the lowest empty state are means over any states that are degenerate with them. Those within 0.3 eV can differ, since a flatter band nearby can outweigh that state.", "The rest of the states lies in shells that aren't named, such as most elements' outer s, or in no orbital, as between the atoms. Most metals' empty p shells aren't projected on, so their neighbours' counts and shares take in part of that weight.", "The remaining notes are on the crystal's structure and ground state.", "r²SCAN+rVV10 puts Cu's and Ag's filled d levels too high, so such a compound's gap is typically 0.6 to 1.1 eV too narrow, and can close."], "caution": "Some of these results are doubtful; see the notes after them.", "values": {"filled_shells": {"Ag 4d": {"electrons_per_atom": 9.9, "centre_eV": -1.21, "lower_mark_eV": -2.9, "upper_mark_eV": -0.2}, "C 2p": {"electrons_per_atom": 1.7, "centre_eV": -7.2, "lower_mark_eV": -11.5, "upper_mark_eV": -4.0}, "O 2p": {"electrons_per_atom": 4.6, "centre_eV": -3.85, "lower_mark_eV": -8.6, "upper_mark_eV": -1.1}, "N 2p": {"electrons_per_atom": 3.3, "centre_eV": -6.56, "lower_mark_eV": -10.8, "upper_mark_eV": -1.3}, "H 1s": {"electrons_per_atom": 0.5, "centre_eV": -8.35, "lower_mark_eV": -11.4, "upper_mark_eV": -4.2}}, "shares_within_0.3_eV_of_the_valence_band_top_percent": {"Ag 4d": 51, "O 2p": 33, "N 2p": 11, "C 2p": 1, "the rest": 4}, "shares_within_0.3_eV_of_the_conduction_band_bottom_percent": {"O 2p": 52, "N 2p": 37, "H 1s": 1, "Ag 4d": 1, "the rest": 9}, "shares_of_the_highest_filled_state_percent": {"Ag 4d": 49, "O 2p": 31, "N 2p": 15, "the rest": 4}, "shares_of_the_lowest_empty_state_percent": {"O 2p": 50, "N 2p": 36, "H 1s": 2, "Ag 4d": 1, "the rest": 11}}, "structure": {"cell": {"a": 9.92, "b": 12.401, "c": 5.358, "beta": 91.79}, "sites": [["Ag", "4a", -0.0053, 0.0867, -0.0057], ["C", "4a", 0.0799, 0.3245, 0.7015], ["C", "4a", 0.187, 0.3999, 0.3729], ["O", "4a", 0.0647, 0.2827, 0.9048], ["O", "4a", 0.101, 0.106, 0.506], ["O", "4a", 0.2229, 0.0389, 0.0064], ["O", "4a", 0.2763, 0.425, 0.2306], ["O", "4a", 0.3197, 0.1181, 0.5049], ["N", "4a", 0.051, 0.4166, 0.3408], ["N", "4a", 0.203, 0.3495, 0.6004], ["N", "4a", 0.215, 0.0631, 0.5066], ["N", "4a", 0.3277, 0.3315, 0.7167], ["N", "4a", 0.4849, 0.1423, 0.0272], ["H", "4a", 0.0094, 0.4049, 0.1661], ["H", "4a", 0.3234, 0.3582, 0.8969], ["H", "4a", 0.3456, 0.2505, 0.7129], ["H", "4a", 0.3961, 0.1085, 0.0815]], "relaxed_in": "r²SCAN+rVV10", "starting_structure": "a measured one from the Crystallography Open Database"}, "ground_state": {"method": "r²SCAN+rVV10", "program": "our DFT code", "energy_above_hull_meV_per_atom": 408, "magnetic_order": "none"}, "notes_on_the_results": {"notes": ["What a shell has below the lowest energy that is counted, as in the 2s bands of N, O and F, is left out, so its count can be short. That limit may run through a band here, so the marks and centres of C 2p, N 2p and H 1s may depend on it.", "The remaining notes are on the crystal's structure and ground state.", "Its volume ends 6% smaller than in the measured structure from which it began. The calculation leaves out thermal and zero-point expansion."]}, "run_times": {"this_property": ["Our DFT code, r²SCAN+rVV10 single point with density of states (34 atoms, 80 k-points, 539-point k-mesh for the density of states): 98 s on 16 vCPUs (AMD EPYC)."]}}